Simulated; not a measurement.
{"formula": "CuBS2", "space_group": "P2_1", "property": "surface energy and band edges", "of": {"face": "(1 0 -1)", "termination": "B, with S at 0.14 Å beneath it as cut"}, "method": {"name": "r²SCAN on a slab, with HSE06 for the band edges that are marked so", "program": "dft", "known_error": "In our tests on ten faces, ionisation energies were on average 0.4 eV off in HSE06 and 0.8 in r²SCAN, and up to 1.1 and 1.7 too low (MgO), and seven faces' affinities 0.3 and 0.4 eV off on average, and up to 0.9 and 1.2; the surface energy is untested."}, "notes": ["The cut breaks 5.5 B–S (1.87 Å) and 5.5 Cu–S (2.31 Å) bonds per nm², for the two new faces together.", "The slab is bare and stoichiometric. A learned potential (PET-OMat) chose its cut and starting positions, from which r²SCAN relaxed it, with its middle held. A reconstruction may have been missed.", "The remaining notes are on the crystal's structure and ground state.", "r²SCAN puts Cu's and Ag's filled d levels too high, so such a compound's gap is typically 0.6 to 1.1 eV too narrow, and can close."], "caution": "The crystal's structure or ground state is in some doubt; see the notes after the results.", "structure": {"cell": {"a": 3.927, "b": 4.74, "c": 6.786, "beta": 91.99}, "sites": [["Cu", "2a", 0.2232, 0, 0.1465], ["B", "2a", 0.0788, 0.1446, 0.63], ["S", "2a", 0.1968, 0.3287, 0.3977], ["S", "2a", 0.2686, 0.2554, 0.8613]], "relaxed_in": "r²SCAN", "starting_structure": "a calculated one from the Alexandria database", "slab": {"atoms": 40, "thickness_A": 17.2, "surface_cell": {"a": 4.74, "b": 7.72, "gamma": 90.0}}}, "values": {"surface_energy_J_per_m2": 0.39, "ionisation_energy_eV": 5.72, "electron_affinity_eV": 4.52, "ionisation_energy_hse06_eV": 6.36, "electron_affinity_hse06_eV": 4.38, "gap_at_face_eV": 1.2, "tensile_surface_stress_averaged_over_directions_N_per_m": -0.3, "outer_atoms_move_out_from_slab_middle_A": {"B": -0.35}}, "ground_state": {"method": "r²SCAN", "program": "dft", "energy_above_hull_meV_per_atom": 68, "magnetic_order": "none"}, "notes_on_the_results": {"notes": ["Another cut of this face gives 0.45 J/m².", "The remaining notes are on the crystal's structure and ground state.", "The crystal lies 68 meV per atom above another structure of this formula, one from the Materials Project in space group I-42d."]}, "run_times": {"this_property": ["The learned potential PET-OMat, first guess at the structure, which DFT may not use (8 atoms): 9 s on 4 vCPUs (AMD EPYC).", "The learned potential PET-OMat, screening and relaxations of candidate slabs, 3 runs (at most 128 atoms): from 28 s (1 face) to 3.8 min (12 faces) on 16 vCPUs (AMD EPYC), summing to 5.5 min.", "r²SCAN relaxation in a fixed cell, 8 runs (cell with vacuum): from 14 s (24 atoms, 12 k-points, 6 steps) to 33 s (40 atoms, 12 k-points, 5 steps) on 16 vCPUs, summing to 2.8 min.", "r²SCAN single point, 12 runs: from 13 s (8 atoms, 120 k-points) to 68 s (24 atoms, 30 k-points, cell with vacuum) on 4 vCPUs (Intel Xeon), summing to 5.5 min.", "r²SCAN single point, 3 runs (40 atoms, 15 k-points, cell with vacuum): 13 to 25 s each on 16 vCPUs, summing to 51 s.", "r²SCAN single point with band energies, 4 runs (cell with vacuum): from 39 s (24 atoms, 30 k-points, bands at 33 k-points) to 98 s (40 atoms, 15 k-points, bands at 22 k-points) on 16 vCPUs (Intel Xeon), summing to 4.2 min.", "r²SCAN single point with band energies, 2 runs (8 atoms, bands at 1 k-point): 9 s (75 k-points) and 23 s (120 k-points) on 4 vCPUs (Intel Xeon).", "HSE06 single point with band energies (8 atoms, 120 k-points, bands at 3 k-points): 32 s on 16 vCPUs (Intel Xeon).", "HSE06 single point, 4 runs (cell with vacuum): from 21 s to 49 s (both of those: 24 atoms, 6 k-points) on 16 vCPUs, summing to 2.6 min.", "Together these used 4.8 vCPU-hours.", "These runs were for 4 cuts of its faces together."]}}